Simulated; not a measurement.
{"formula": "Nb2MnAl3", "space_group": "P6_3/mmc", "property": "magnetic ground state among collinear orders", "method": {"name": "r²SCAN", "program": "dft", "known_error": "On metals of V to Ni other than oxides and halides in our tests, it told rightly whether a magnet has a net moment or is an antiferromagnet in 82 of 96, made strong magnets' net moments 14% too large on average, and gave moments to 13 of 22 that have no magnetic order. Its competing phases and elements may have used any of our builds. Put on one zero, their energies agreed within 0.13 meV per atom in nine of ten, but about one magnetic run in fifty ended in another state."}, "notes": ["The moments are spins alone, and a site's is that within a sphere whose radius is about 0.4 of its atom's shortest bond.", "Plain r²SCAN's moments in the antiferromagnetic metals that we tested were about right where the measured ones are large, but 1 to 2 μB too high where those are about 2 μB or less. Plain r²SCAN also gives moments, small or large, to many metals that have no magnetic order."], "caution": "Some of these results are doubtful; see the notes after them.", "structure": {"cell": {"a": 5.128, "c": 8.188}, "sites": [["Nb", "4f", "1/3", "2/3", 0.0622], ["Mn", "2a", 0, 0, 0], ["Al", "6h", 0.8311, 0.6622, 0.25]], "relaxed_in": "r²SCAN", "starting_structure": "a calculated one from the Alexandria database"}, "values": {"magnetic_order": "antiferromagnetic", "kind_of_order_is_decided_in_this_method": true, "net_moment_μB_per_formula_unit": 0.0, "site_moments_μB": {"Mn": [3.18, -3.18]}, "list_of_orders": [{"order": "the ground state's order (spins opposed in all of the Mn–Mn pairs at 4.06 Å and 2/3 at 5.16 Å)", "energy_meV_per_magnetic_atom": -118}, {"order": "spins opposed in half of the Mn–Mn pairs at 4.06 Å and 2/3 at 5.16 Å", "energy_meV_per_magnetic_atom": -105}, {"order": "spins opposed in all of the Mn–Mn pairs at 4.06 Å and none at 5.16 Å", "energy_meV_per_magnetic_atom": -83}, {"order": "spins opposed in none of the Mn–Mn pairs at 4.06 Å and 2/3 at 5.16 Å", "energy_meV_per_magnetic_atom": -68}, {"order": "parallel spins", "energy_meV_per_magnetic_atom": 0}]}, "ground_state": {"method": "r²SCAN", "program": "dft", "energy_above_hull_meV_per_atom": 0}, "notes_on_the_results": {"notes": ["By their coarse meshes of k-points, the list's energies can be several meV off.", "Spins are opposed in all of the Mn–Mn pairs at 4.09 Å and in 2/3 at 5.13 Å. The spins form alternating (102) layers, 3.0 Å apart.", "This is the lowest state found from six collinear starts. The list's distances and energies, per Mn, are from rougher runs with fewer k-points, on the structure relaxed from parallel spins. With the two compared states relaxed and with the full k-points, this state lies 131 meV per Mn below parallel spins. The list leaves out further states, from −24 up.", "By our own fit to the orders' energies, the couplings compete. So a non-collinear order, which this search leaves out, is likely to be lower.", "In its magnetic order, a distortion strains the crystal by up to 0.3%, which is averaged out in the structure that is given."]}}